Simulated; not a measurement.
{"formula": "Ho3Mn3Ga2Si", "space_group": "P-62m", "property": "relaxed structure and formation energy", "method": {"name": "r²SCAN", "program": "our DFT code", "known_error": "On magnetic metals in our tests, it missed measured formation enthalpies by 0.08 eV per atom and volumes by 2% on average. Its competing phases and elements may have used one too. Put on one zero, their energies agreed within 0.13 meV per atom in nine of ten, but about one magnetic run in fifty ended in another state."}, "notes": ["A learned potential took the relaxation's first steps, and DFT finished it. No distortion of lower symmetry was looked for, except any that an order of spins or orbitals brings, so the crystal may be unstable against one.", "The hull is built from a list of measured and predicted phases of these elements, in the same method. Most of those were relaxed by a learned potential and then loosely by DFT, which in a few left the potential's cell as it was.", "The states at the Fermi level are averaged over about 0.1 eV.", "A real form can lie above another if it is made at high pressure or temperature. DFT can also misrank two forms, as r²SCAN puts rutile above anatase, and hcp Co above bcc.", "Ho is calculated as trivalent, with its 4f electrons held in the core, so their moment and levels are left out. Its PAW file is pslibrary's, regenerated with an added f projector that was set by agreement with VASP.", "Holding 4f in the core leaves false steps in formation energy from one lanthanide to the next. The energy above the hull mostly cancels these steps. A frozen 4f shell overstates the lanthanides' contraction. In our r²SCAN tests against measured cells, insulators' volumes were typically 2% too large with Pr or Nd and 1 to 2% too small with Dy to Tm, against 0.5% too large with Y, La or Lu.", "r²SCAN can give a metal moments that are too large, or that the real one lacks, and can choose the wrong order.", "r²SCAN's large moments on Mn made several metals' volumes over 5% too large in our tests."], "caution": "Some of these results are doubtful; see the notes after them.", "values": {"formation_energy_eV_per_atom": -0.553, "energy_above_hull_meV_per_atom": 26, "band_gap_eV": 0.0, "states_at_fermi_level_per_eV_per_atom": 0.46, "unenhanced_sommerfeld_coefficient_mJ_per_K2_per_mol_of_atoms": 1.09, "density_g_per_cm3": 7.76, "volume_Å3_per_atom": 19.66, "magnetic_order_without_4f_moments": "antiferromagnetic", "kind_of_order_is_decided_in_this_method": true, "net_moment_without_4f_moments_μB_per_formula_unit": 0.0, "dimensions_of_bonding": 3, "is_polar": false, "nearest_neighbours_Å": {"Mn–Si": 2.62, "Mn–Ga": 2.78, "Ho–Si": 2.94}, "neighbours": {"Ho": "1 Si at 2.94 Å, 4 Ga at 2.95 Å, 6 Mn (2 at 3.23 and 4 at 3.27 Å) and 4 Ho at 3.67 Å", "Mn": "2 Si at 2.62 Å, 2 Ga at 2.78 Å, 2 Mn at 2.82 Å and 6 Ho (2 at 3.23 and 4 at 3.27 Å)", "Ga": "3 Mn at 2.78 Å and 6 Ho at 2.95 Å", "Si": "6 Mn at 2.62 Å and 3 Ho at 2.94 Å"}, "lowest_mixture_of_other_formulas": [{"formula": "HoMnGa", "space_group": "Pnma", "share_of_atoms": 0.667, "formation_energy_eV_per_atom": -0.513, "structure_is_by_analogy": true}, {"formula": "HoMnSi", "space_group": "Pnma", "share_of_atoms": 0.333, "formation_energy_eV_per_atom": -0.673, "structure_is_from": "the Materials Project"}], "energy_above_that_mixture_meV_per_atom": 14}, "measured": ["Measured: volume 19.67 Å³/atom (diffraction)."], "structure": {"cell": {"a": 7.047, "c": 4.115}, "sites": [["Ho", "3f", 0.4166, 0, 0], ["Mn", "3g", 0.7693, 0, 0.5], ["Ga", "2d", "1/3", "2/3", 0.5], ["Si", "1a", 0, 0, 0]], "relaxed_in": "r²SCAN", "before_relaxation": {"source": "a calculated one from the Materials Project", "space_group": "P-62m", "cell": {"a": 7.062, "c": 3.926}, "sites": [["Ho", "3f", 0.4073, 0, 0], ["Mn", "3g", 0.7798, 0, 0.5], ["Ga", "2d", "1/3", "2/3", 0.5], ["Si", "1a", 0, 0, 0]]}}, "notes_on_the_results": {"notes": ["The formation energy is relative to hcp Ho (taken without spin, though weak 5d moments would lower it by about 20 meV per atom), antiferromagnetic δ-Mn (lower in r²SCAN than its usual form), α-Ga and diamond Si.", "The crystal lies 26 meV per atom above another structure of this formula, one from the Materials Project in space group P-6. That structure has a formation energy of −0.578 eV per atom and 19.7 Å³ per atom, and is listed with 9 atoms in its primitive cell. On its own mesh of k-points, that structure's gap is zero in r²SCAN.", "The relaxed crystal is itself among the listed phases, one from the Materials Project, and the Materials Project or the COD lists a sample in its space group.", "A non-collinear magnetic order, of which none was calculated, is likely to be lower.", "In its magnetic order, a distortion strains the crystal by up to 0.6% and shifts atoms by up to 0.03 Å, which is averaged out in the structure that is given."]}, "run_times": {"relaxation_and_ground_state": ["The learned potential PET-OMat, first guess at the structure, which DFT may not use (9 atoms): 10 s on 4 vCPUs (AMD EPYC).", "Our DFT code, r²SCAN single point, 3 runs (9 atoms, spin-polarised): from 18 s (96 k-points) to 64 s (637 k-points) on 4 vCPUs (AMD EPYC), summing to 1.8 min.", "Our DFT code, r²SCAN single point, 10 runs (spin-polarised): from 20 s (9 atoms, 360 k-points, light settings) to 78 s (18 atoms, 312 k-points) on 16 vCPUs (AMD EPYC), summing to 5.4 min.", "Our DFT code, r²SCAN relaxation, 3 runs (spin-polarised): from 23 s (9 atoms, 270 k-points, 7 steps) to 54 s (18 atoms, 112 k-points, 6 steps) on 16 vCPUs (AMD EPYC), summing to 1.8 min.", "Our DFT code, r²SCAN single point with band energies (18 atoms, 312 k-points, bands at 170 k-points, spin-polarised): 2.2 min on 16 vCPUs (AMD EPYC).", "Together these used 2.6 vCPU-hours."]}}